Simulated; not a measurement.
{"formula": "Th4NpS10", "space_group": "I4/m", "property": "magnetic ground state among collinear orders", "method": {"name": "r²SCAN", "program": "dft", "known_error": "On compounds of Ce, Yb and the actinides in our tests, it told rightly whether a magnet has a net moment or is an antiferromagnet in 29 of 41, and gave moments to 30 of 43 that have no magnetic order."}, "notes": ["The moments are spins alone, and a site's is that within a sphere whose radius is about 0.4 of its atom's shortest bond.", "The values with spin–orbit coupling rest on a further run, with no atom moved and the spins started along c. All the others leave it out. A small change in an actinide's spin doesn't show that the coupling matters little.", "A partly filled 5f shell has several states in r²SCAN, and a calculation can end in one that is up to 0.1 eV per atom above the lowest, with another gap and another ranking of the magnetic orders.", "The moments on neptunium are the spins alone, without the orbital moment, which opposes the spin and is usually as large or larger. The real moments on neptunium, and their order, may be quite different, or they may vanish.", "r²SCAN puts the filled 5f levels of neptunium too high and the empty ones too low, so the real gap may be much wider than r²SCAN's.", "With spin–orbit coupling a gap in r²SCAN is usually too narrow, so it needn't be nearer the real one than the gap without."], "caution": "Some of these results are doubtful; see the notes after them.", "values": {"magnetic_order": "antiferromagnetic", "kind_of_order_is_decided_in_this_method": true, "net_moment_μB_per_formula_unit": 0.0, "site_moments_μB": {"Np": [2.98, -2.98]}, "with_spin_orbit": {"sizes_of_spin_moments_μB": {"Np": 2.82}}, "without_it_on_the_same_k_points": {"sizes_of_spin_moments_μB": {"Np": 2.97}}, "list_of_orders": [{"order": "the ground state's order (spins opposed in all of the Np–Np pairs at 6.65 Å and half at 8.14 Å)", "energy_meV_per_magnetic_atom": -1.2}, {"order": "parallel spins", "energy_meV_per_magnetic_atom": 0}, {"order": "spins opposed in none of the Np–Np pairs at 6.65 Å and half at 8.14 Å", "energy_meV_per_magnetic_atom": 0.2}, {"order": "spins opposed in none of the Np–Np pairs at 6.65 Å and all at 8.14 Å", "energy_meV_per_magnetic_atom": 0.5}]}, "structure": {"cell": {"a": 10.505, "c": 6.647}, "sites": [["Th", "8h", 0.201, 0.3999, 0], ["Np", "2a", 0, 0, 0], ["S", "4d", 0, 0.5, 0.25], ["S", "16i", 0.0991, 0.1969, 0.246]], "relaxed_in": "r²SCAN", "starting_structure": "a calculated one from the Alexandria database"}, "ground_state": {"method": "r²SCAN", "program": "dft", "energy_above_hull_meV_per_atom": 9}, "notes_on_the_results": {"notes": ["By their coarse meshes of k-points, the list's energies can be several meV off.", "Spins are opposed in all of the Np–Np pairs at 6.65 Å and in half at 8.14 Å. The spins form alternating (101) layers, 5.6 Å apart. With its spins parallel, the net moment is 3.00 μB per formula unit, which counts the spin outside the spheres too.", "This is the lowest state found from five collinear starts. The list's distances and energies, per Np, are from rougher runs with fewer k-points, on the structure relaxed from parallel spins. With the full k-points, and relaxed only where that promised a gain, this state lies 1.2 meV per Np below parallel spins. Relaxing this order promised next to no gain, so its structure is the one to which the parallel start relaxed. The list leaves out the state without moments, which lies at +2598."]}}